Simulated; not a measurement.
{"formula": "SrB12H12", "space_group": "P31c", "property": "Seebeck coefficient against doping and temperature", "of": {"carriers": "electrons"}, "method": {"name": "Boltzmann equation at a constant relaxation time, on r²SCAN's bands with spin–orbit coupling", "program": "The DFT code and BoltzTraP2 26.3.1", "known_error": "In our only tests with gaps over 1 eV in r²SCAN, on three oxides and TiCoSb, whose gaps reach 2.2 eV, it fell short of all 14 measured coefficients, typically by a third. Our checks add no k-points between the lines that a note describes, so a value can occasionally be off by several times what they show, above all where many bands cross near an edge, as in a supercell."}, "notes": ["Each mass is that of one parabolic band with as many electrons and the same conductivity or Seebeck coefficient.", "The values without an axis are for grains of all orientations side by side.", "While one sign of carrier conducts, the coefficient depends on how the relaxation time changes with energy, and not on its length. The second set of values has scattering in proportion to the density of states, which in doped crystals missed measurements by more, nearly always falling short, and sometimes had the wrong sign.", "Doping only moves the Fermi level in the static crystal's bands, which is crude at 10²¹ per cm³. Phonon drag and polarons are left out, and whether the crystal can be so doped or so heated isn't calculated.", "The remaining notes are on the crystal's structure and ground state.", "The gap in r²SCAN is typically 20 to 30% too narrow, by our tests."], "caution": "Some of these results are doubtful; see the notes after them.", "structure": {"cell": {"a": 7.039, "c": 11.436}, "sites": [["Sr", "2b", "1/3", "2/3", -0.0002], ["B", "6c", 0.0724, 0.4723, 0.3441], ["B", "6c", 0.137, 0.7327, 0.4003], ["B", "6c", 0.1721, 0.5451, 0.4888], ["B", "6c", 0.2128, 0.7084, 0.2552], ["H", "6c", 0.0005, 0.7801, 0.9217], ["H", "6c", 0.0614, 0.4585, 0.573], ["H", "6c", 0.1119, 0.4466, 0.8207], ["H", "6c", 0.1266, 0.7392, 0.1727]], "relaxed_in": "r²SCAN", "starting_structure": "a calculated one from the Materials Project"}, "values": {"net_doping_per_cm3": [1e+18, 1e+19, 1e+20, 1e+21], "seebeck_coefficient_microvolt_per_K": {"300 K": [-536, -345, -200, -126], "600 K": [-749, -552, -360, -194], "900 K": [-819, -621, -424, -236]}, "seebeck_coefficient_with_scattering_by_density_of_states_microvolt_per_K": {"300 K": [-434, -239, -66, 63], "600 K": [-596, -398, -204, -35], "900 K": [-679, -481, -284, -104]}, "seebeck_coefficient_by_axis_microvolt_per_K": {"a": {"300 K": [-540, -349, -205, -128], "600 K": [-757, -559, -368, -202], "900 K": [-829, -631, -434, -246]}, "c": {"300 K": [-529, -338, -191, -121], "600 K": [-733, -536, -344, -177], "900 K": [-795, -597, -400, -210]}}, "conductivity_over_relaxation_time_1e18_per_ohm_m_s": {"300 K": [0.019, 0.18, 1.4, 6.8], "600 K": [0.007, 0.07, 0.67, 5.3], "900 K": [0.005, 0.05, 0.5, 4.5]}, "conductivity_over_relaxation_time_by_axis_1e18_per_ohm_m_s": {"a": {"300 K": [0.018, 0.18, 1.3, 6.9], "600 K": [0.0071, 0.071, 0.68, 5.5], "900 K": [0.0053, 0.053, 0.53, 4.9]}, "c": {"300 K": [0.02, 0.19, 1.4, 6.5], "600 K": [0.0068, 0.068, 0.65, 5.0], "900 K": [0.0044, 0.044, 0.44, 3.8]}}, "fermi_level_above_the_conduction_band_bottom_eV": {"300 K": [-0.09, -0.03, 0.04, 0.11], "600 K": [-0.3, -0.18, -0.06, 0.07], "900 K": [-0.53, -0.35, -0.17, 0.02]}, "conductivity_mass_in_electron_masses": {"300 K": [1.5, 1.5, 2.1, 4.2], "600 K": [4.0, 4.0, 4.2, 5.3], "900 K": [5.6, 5.6, 5.7, 6.2]}, "seebeck_mass_in_electron_masses": {"300 K": [1.4, 1.5, 2.1, 4.8], "600 K": [3.6, 3.6, 3.8, 4.6], "900 K": [4.2, 4.2, 4.2, 4.3]}, "highest_power_factor_over_relaxation_time_1e10_W_per_m_K2_s": {"300 K": 11, "600 K": 20, "900 K": 25}, "doping_at_that_power_factor_per_cm3": {"300 K": 1e+21, "600 K": 1e+21, "900 K": 1e+21}, "seebeck_coefficient_at_that_power_factor_microvolt_per_K": {"300 K": -126, "600 K": -194, "900 K": -236}, "gap_of_these_bands_eV": 6.38}, "ground_state": {"method": "r²SCAN", "program": "dft", "energy_above_hull_meV_per_atom": 0, "magnetic_order": "none"}, "notes_on_the_results": {"notes": ["The bands have a gap of 6.38 eV, against a gap of 6.38 eV without spin–orbit coupling.", "Within 0.3 eV of their bottom, the conduction bands have minima at Γ (one valley), at M (3 valleys, 0.09 eV higher) and at L (3 valleys, in one spin–orbit branch, 0.15 eV higher). Valleys with a barrier of under 15 meV between them count as one. Where the coupling parts the spins, a valley that is named for a point may lie beside it. Where two bands cross, the interpolation can make the crossing look like a valley.", "The sums count the calculated bands' states within 1.2 eV of the band edges, with BoltzTraP2's limit on the Fermi function's argument (fd._FD_XMAX) set to 60. For the second set, our script finds the mean squared velocity at each energy in bins of 0.005 meV, on up to eight randomly shifted k-meshes.", "BoltzTraP2 interpolated the bands from 160 k-points that symmetry leaves distinct, and misses further points near the edges by about 2 meV. The crystal's lattice planes lie up to 11.4 Å apart, so each k-point near a band edge was put on a line of 12 across the zone, at right angles to those planes. As a check, the sums were repeated with lines of half as many, and with a Fourier series that is smoother from one line to the next, each time with other random shifts. That changes the given tables of Seebeck coefficients and conductivities by 4% or less, with a coefficient's size taken as at least 86 μV/K and at most 500.", "The highest power factor is sought among the dopings of 10¹⁷ to 10²¹ per cm³ that give the coefficient the carriers' own sign, and leave the Fermi level within 0.5 eV of the gap. At 300, 600 and 900 K it is still rising at one of those limits."]}, "run_times": {"this_property": ["r²SCAN+SOC single point with band energies, 2 runs (50 atoms, 32 k-points): 35 s (bands at 16 k-points) and 88 s (bands at 68 k-points) on 16 vCPUs (AMD EPYC).", "r²SCAN+SOC single point with band energies (50 atoms, 32 k-points, bands at 118 k-points): 4.9 min on 16 vCPUs (Intel Xeon).", "BoltzTraP2, band interpolation and Boltzmann transport, 3 runs (50 atoms, 60 bands): from 59 s (82 irreducible k-points) to 71 s (160 irreducible k-points) on 4 vCPUs (AMD EPYC), summing to 3.3 min.", "BoltzTraP2, band interpolation and search for valleys (50 atoms, 60 bands, 48 irreducible k-points): 2 s on 4 vCPUs (Intel Xeon).", "Together these used 2.1 vCPU-hours."]}}